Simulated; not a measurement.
{"formula": "AlAsS4", "space_group": "I222", "property": "spin–orbit splittings at the band edges", "method": {"name": "r²SCAN with spin–orbit coupling", "program": "dft", "known_error": "In our tests on 11 semiconductors with no atom heavier than tellurium, r²SCAN's split-off energies were typically 5% under the measured ones (in Carrier and Wei, arXiv:cond-mat/0403409), while its gaps are usually too narrow, and its spin splittings have had only one test against measurement (Sakano et al., arXiv:1205.3005)."}, "notes": ["The bands, and so the gap, were made self-consistent with spin–orbit coupling, with no atom moved.", "Coordinates of k are in the reciprocal axes of the conventional cell.", "The remaining notes are on the crystal's structure and ground state.", "The gap in r²SCAN+rVV10 is typically 20 to 30% too narrow, by our tests."], "caution": "The crystal's structure or ground state is in some doubt; see the notes after the results.", "structure": {"cell": {"a": 5.825, "b": 5.914, "c": 8.911}, "sites": [["Al", "2a", 0, 0, 0], ["As", "2b", 0.5, 0, 0], ["S", "8k", 0.2383, 0.2923, 0.3714]], "relaxed_in": "r²SCAN+rVV10", "starting_structure": "a guess, made by putting other elements into another crystal's structure, and relaxing or resizing it with learned potentials"}, "values": {"r²SCAN_gap_without_the_coupling_eV": 2.04, "r²SCAN_gap_with_the_coupling_eV": 2.04, "valence_top_at": "near k = (0, 0.61, 0)", "conduction_bottom_at": "zone-boundary point k = (0, 0, 1)", "valence_spin_splitting_meV": 3, "conduction_spin_splitting_meV": 0, "conduction_spin_splitting_coefficient_α_eV_Å": "under 0.05"}, "ground_state": {"method": "r²SCAN+rVV10", "program": "dft", "energy_above_hull_meV_per_atom": 101, "magnetic_order": "none"}, "notes_on_the_results": {"notes": ["Without the coupling, neither edge is a threefold level that lies clear of the other bands, so no split-off energy is given.", "Spins at the valence edge: the band's two branches lie 3.1 meV apart. The edge is a valley away from the k-points at which time reversal makes them meet, so it has no linear coefficient.", "Spins at the conduction edge: the band's two branches lie within 1 meV of each other. Near the zone-boundary point k = (0, 0, 1) they have no splitting that is linear in k, or one with a coefficient under 0.05 eV Å. The fit gives about 0.008, which is too small to be resolved here.", "The remaining notes are on the crystal's structure and ground state.", "Another structure of this formula, one built by analogy with a form of AlPS₄, in space group P-42c, lies 14 meV per atom below the crystal."]}, "run_times": {"this_property": ["r²SCAN single point, 2 runs (6 atoms): 6 s (72 k-points) and 10 s (245 k-points) on 4 vCPUs (AMD EPYC).", "r²SCAN single point with band energies, 2 runs (6 atoms, 72 k-points): 8 s (bands at 25 k-points) and 12 s (bands at 94 k-points) on 4 vCPUs (AMD EPYC).", "r²SCAN+SOC single point with band energies (6 atoms, 72 k-points, with a search for the band edges over many further k-points): 13 s on 16 vCPUs (AMD EPYC).", "Together these used 5.9 vCPU-minutes."]}}